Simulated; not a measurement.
{"formula": "Sn4Se3S", "space_group": "Pm", "property": "electronic permittivity and Born charges", "method": {"name": "HSE06 perturbation theory, with the ions held, on the structure from r²SCAN+rVV10", "program": "dft", "known_error": "In our tests of HSE06 on 19 crystals without moments, the electronic permittivity was typically 2% from the measured one, and at worst 35% too low."}, "notes": ["The indices and the reflectance, at normal incidence, hold well below the gap and above the vibrations, and the polarisability is by Clausius and Mossotti's relation. A single permittivity is a mean over directions, and the single index and the reflectance follow from the mean electronic permittivity. The principal indices are listed lowest first, and the birefringence is their spread.", "Tensors have x along a and y in the plane of a and b, and a Born tensor is that of the atom at its site's listed position, with a row for each direction of the field. An element's sites are numbered in the structure's order.", "The structure's stability wasn't tested in HSE06.", "The values leave out spin–orbit coupling."], "caution": "Some of these results are doubtful; see the notes after them.", "structure": {"cell": {"a": 4.559, "b": 4.079, "c": 11.425, "beta": 90.15}, "sites": [["Sn", "1a", 0, 0, 0], ["Sn", "1a", 0.2405, 0, 0.502], ["Sn", "1b", 0.4662, 0.5, 0.2595], ["Sn", "1b", 0.7451, 0.5, 0.7711], ["Se", "1a", 0.3438, 0, 0.7416], ["Se", "1a", 0.8715, 0, 0.2362], ["Se", "1b", 0.8398, 0.5, 0.5332], ["S", "1b", 0.3674, 0.5, 0.0335]], "relaxed_in": "r²SCAN+rVV10", "starting_structure": "a calculated one from the Open Quantum Materials Database"}, "values": {"electronic_permittivity": 13.9, "refractive_index": 3.73, "principal_refractive_indices": [3.622, 3.699, 3.867], "birefringence": 0.245, "reflectance_below_the_gap": 0.333, "electronic_polarisability_Å3_per_formula_unit": 41.2, "electronic_permittivity_tensor": [[13.1, 0, -0.1], [0, 15.0, 0], [-0.1, 0, 13.7]], "born_charges_e": [{"site": "Sn1", "mean": 3.53, "tensor": [[2.66, 0, -0.93], [0, 3.71, 0], [-0.04, 0, 4.23]]}, {"site": "Sn2", "mean": 3.64, "tensor": [[3.34, 0, 0.67], [0, 3.93, 0], [-0.06, 0, 3.64]]}, {"site": "Sn3", "mean": 3.65, "tensor": [[3.54, 0, 0.64], [0, 3.88, 0], [-0.18, 0, 3.52]]}, {"site": "Sn4", "mean": 3.53, "tensor": [[3.39, 0, -0.61], [0, 3.93, 0], [0.19, 0, 3.28]]}, {"site": "Se1", "mean": -3.61, "tensor": [[-3.32, 0, -0.63], [0, -3.89, 0], [-0.6, 0, -3.61]]}, {"site": "Se2", "mean": -3.66, "tensor": [[-3.41, 0, 0.8], [0, -3.75, 0], [0.78, 0, -3.83]]}, {"site": "Se3", "mean": -3.51, "tensor": [[-3.31, 0, 0.69], [0, -3.86, 0], [0.76, 0, -3.36]]}, {"site": "S", "mean": -3.57, "tensor": [[-2.89, 0, -0.63], [0, -3.95, 0], [-0.85, 0, -3.87]]}]}, "ground_state": {"method": "r²SCAN+rVV10", "program": "dft", "energy_above_hull_meV_per_atom": 3, "magnetic_order": "none"}, "notes_on_the_results": {"notes": ["Those differ slightly, which adds to the error of any difference between the runs, and can by itself fail a check.", "The field's first k-mesh was too coarse, so HSE06's response is from a finer one.", "Light that passes straight through the layers has indices of 3.623 and 3.867, which differ by 0.245.", "Where the gap without exact exchange is narrow or closed, as it is here, HSE06's electronic permittivity can be far off.", "The remaining notes are on the crystal's structure and ground state.", "At its size, the gap in r²SCAN+rVV10 is typically 20 to 40% too narrow, by our tests, and can be under half the real one."]}, "run_times": {"this_property": ["HSE06 single point (8 atoms, 40 k-points): 23 s on 16 vCPUs (AMD EPYC).", "HSE06 DFPT permittivity and Born charges with their ground state (8 atoms, 40 k-points): 19 min on 16 vCPUs (AMD EPYC).", "r²SCAN DFPT permittivity and Born charges with their ground state (8 atoms, 40 k-points): 67 s on 16 vCPUs (AMD EPYC).", "r²SCAN DFPT permittivity and Born charges with their ground state (8 atoms, 100 k-points, 440-point k-mesh for the density and further k-points of its own for the field's response): 2.4 min on 16 vCPUs (AMD EPYC).", "HSE06 DFPT permittivity and Born charges with their ground state (8 atoms, 168 k-points, further k-points of its own for the field's response): 6.9 min on 32 vCPUs (AMD EPYC).", "Together these used 9.7 vCPU-hours."]}}